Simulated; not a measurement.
{"formula": "Pt3Se4", "space_group": "Fd-3m", "property": "optical response and colour of a metal", "method": {"name": "r²SCAN", "program": "dft", "known_error": "In our tests on 21 metals, its reflectance near 633 nm missed the measured one by 4 percentage points in the median, but by 19 to 28 in copper, TiN and AuAl₂, and in an earlier test by 38 in VN."}, "notes": ["The spectrum is that of independent particles, without local fields or spin–orbit coupling. The free electrons' damping isn't calculated, but taken as 0.1 eV. The transitions between bands are smeared by 0.1 eV, and their lifetimes, which would smooth peaks and dips, are left out.", "A reflectance is a flat surface's at normal incidence, and the colour is that of its mirror reflection in daylight. They and ε are means over polarisations. The film is free-standing and has that mean ε, and the sunlight is AM1.5G. The sphere is far smaller than the wavelength, and a value for a range is a mean over photon energy. The dip is the lowest clear local minimum from 390 to 750 nm, and its place is only rough.", "The lowest plasmon is taken as the first energy at which ε₁ rises through zero with an ε₂ under 2, or under 5 if that zero is sharp. The strongest peak of energy loss can lie far higher. Over 8 eV ε₁ often grazes zero, so the plasmon can be many eV wide, and another zero could have counted. Its energy hasn't been tested against measurement."], "structure": {"origin_choice": 2, "cell": {"a": 10.526}, "sites": [["Pt", "8a", 0.125, 0.125, 0.125], ["Pt", "16d", 0.5, 0.5, 0.5], ["Se", "32e", 0.2599, 0.2599, 0.2599]], "relaxed_in": "r²SCAN", "starting_structure": "a guess, made by putting other elements into another crystal's structure, and relaxing or resizing it with learned potentials"}, "values": {"unscreened_plasma_energy_of_free_electrons_eV": 2.24, "lowest_plasmon_eV": 20.34, "interband_onset_eV": null, "reflectance_percent": {"450 nm": 47, "550 nm": 56, "633 nm": 54, "650 nm": 56}, "permittivity_at_633_nm": {"ε1": 0.71, "ε2": 22}, "dip_in_reflectance": {"wavelength_nm": 390, "reflectance_percent": 33}, "interband_ε2": {"0.5 eV": 19, "0.75 eV": 13, "1 eV": 31, "1.25 eV": 31, "1.5 eV": 26, "2 eV": 21, "3 eV": 8.0, "5 eV": 5.2}, "colour_CIELAB": {"L*": 79, "a*": -5, "b*": 8, "C*": 9}, "sunlight_absorbed_by_an_opaque_piece_percent": 47, "daylight_through_a_10_nm_film_percent": 23, "absorption_of_a_small_sphere_in_water_um2_per_um3": {"400 to 700 nm": 19, "700 to 1350 nm": 3.6}, "mean_interband_ε2_from_800_to_2500_nm": 24}, "ground_state": {"method": "r²SCAN", "program": "dft", "energy_above_hull_meV_per_atom": 86, "magnetic_order": "none"}, "notes_on_the_results": {"notes": ["The mean ε₁ first rises through zero at 0.34 eV, but with an ε₂ of 28 that is too damped to count as a plasmon. The lowest zero that is sharp, or has little loss, is the plasmon at 20.34 eV.", "Up to 8 eV, the mean ε₂ of the transitions between bands has 5 peaks, of which the lowest in energy and the most prominent are 19 at 0.5 eV, 41 at 1.1 eV, 12 at 3.5 eV and 9.9 at 5.9 eV. It is already over 1 at 0.3 eV, the lowest energy that is looked at, so no onset is given. A clear window, in which it stays under 1 just above the plasmon, is looked for only where the plasmon lies under 5 eV.", "Between 0.5 and 5 eV, a small sphere of it in water absorbs with its most prominent peak at 4.28 eV, where its cross-section for each volume is 60 μm² per μm³ and ε is −0.40 + 6.0i. The sphere's plasmon needs ε₁ near −3.5 and a small ε₂.", "The remaining notes are on the crystal's structure and ground state.", "Another structure of this formula, one built by analogy with a form of Pt₃Te₄, in space group R-3m, lies 58 meV per atom below the crystal."]}, "run_times": {"this_property": ["r²SCAN single point with independent-particle optics (14 atoms, 6×6×6 k-mesh, 232 bands, k·p interpolation between the k-points): 3.6 min on 4 vCPUs (Intel Xeon)."]}}